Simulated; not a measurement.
{"formula": "Nb2PtSe4S2", "space_group": "C2/m", "property": "band gap", "method": {"name": "HSE06, without phonons or spin–orbit coupling, but for the values that name the coupling", "program": "dft", "known_error": "In our tests HSE06 closed several narrow gaps, of up to 0.3 eV, and an optical one of 0.75 eV. A zero can also be false where the real crystal has a lower symmetry."}, "notes": ["The calculation keeps the crystal's symmetry, so it could miss a gap that needs orbitals or charges to order, or atoms to pair."], "structure": {"cell": {"a": 12.395, "b": 3.343, "c": 10.158, "beta": 115.15}, "sites": [["Pt", "2a", 0, 0, 0], ["Nb", "4i", 0.325, 0, 0.7161], ["Se", "4i", 0.0005, 0, 0.2422], ["Se", "4i", 0.3394, 0, 0.4541], ["S", "4i", 0.2068, 0, 0.1236]], "relaxed_in": "r²SCAN+rVV10", "starting_structure": "a calculated one from the Open Quantum Materials Database"}, "values": {"band_gap_eV": 0.0, "band_gap_with_spin_orbit_eV": 0.0}, "ground_state": {"method": "r²SCAN+rVV10", "program": "dft", "energy_above_hull_meV_per_atom": 21, "band_gap_eV": 0.0, "band_gap_with_spin_orbit_eV": 0.0, "magnetic_order": "none"}, "notes_on_the_results": {"notes": ["When HSE06 is made self-consistent with spin–orbit coupling, any gap is still under 0.05 eV."]}, "run_times": {"this_property": ["HSE06 single point with band energies (9 atoms, 108 k-points, bands at 10 k-points): 31 s on 16 vCPUs (AMD EPYC).", "HSE06 single point (9 atoms, 108 k-points): 25 s on 16 vCPUs (AMD EPYC).", "HSE06+SOC single point with band energies (9 atoms, 108 k-points, bands at 4 k-points): 2.7 min on 32 vCPUs (AMD EPYC).", "Together these used 1.7 vCPU-hours."]}}